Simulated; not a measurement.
{"formula": "CaNiSi2", "space_group": "R-3m", "property": "Bader charges", "method": {"name": "r²SCAN, with Bader's analysis of the density", "program": "our DFT code", "known_error": "In our tests on over 100 crystals, our DFT code's and VASP's mean charges of an element differed by 0.01 e in the median, and by about 0.3 e at most, in perchlorates, where our DFT code's match a calculation with all the electrons."}, "notes": ["A Bader charge is not an oxidation state: in a salt it's usually smaller, and in an alloy it also counts how the atoms share the space.", "Our own script averages the atoms' charges, and gives any maximum of the density on a bond between two like atoms of a non-metal or metalloid to those atoms.", "Electrons between the atoms, as in an electride, count as an atom's unless the density has a maximum there."], "values": {"mean_charges_e": {"Ca": 1.36, "Ni": -0.8, "Si": -0.28}, "mean_basin_volumes_Å3": {"Ca": 14.0, "Ni": 15.8, "Si": 19.8}}, "structure": {"cell": {"a": 3.862, "c": 16.15}, "sites": [["Ca", "3a", 0, 0, 0], ["Ni", "3b", 0, 0, 0.5], ["Si", "6c", 0, 0, 0.207]], "relaxed_in": "r²SCAN", "starting_structure": "a calculated one from the Alexandria database"}, "ground_state": {"method": "r²SCAN", "program": "our DFT code", "energy_above_hull_meV_per_atom": 12, "magnetic_order": "none"}, "notes_on_the_results": {"notes": ["The remaining notes are on the crystal's structure and ground state.", "The crystal lies 12 meV per atom above another structure of this formula, one built by analogy with a form of CaNiGe₂, in space group Cmcm."]}, "run_times": {"this_property": ["Our DFT code, r²SCAN single point with Bader charges (4 atoms, 4,000 k-points): 22 s on 4 vCPUs (AMD EPYC)."]}}